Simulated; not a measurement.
{"formula": "Bi3PSe3", "space_group": "P2_1/m", "property": "Bader charges", "method": {"name": "r²SCAN+rVV10, with Bader's analysis of the density", "program": "our DFT code", "known_error": "In our tests on over 100 crystals, our DFT code's and VASP's mean charges of an element differed by 0.01 e in the median, and by about 0.3 e at most, in perchlorates, where our DFT code's match a calculation with all the electrons."}, "notes": ["Sites are numbered by element in the order of the structure's list, and are given only where an element's atoms differ by 0.05 e or more.", "A Bader charge is not an oxidation state: in a salt it's usually smaller, and in an alloy it also counts how the atoms share the space.", "Our own script averages the atoms' charges, and gives any maximum of the density on a bond between two like atoms of a non-metal or metalloid to those atoms.", "The values leave out spin–orbit coupling.", "The remaining notes are on the crystal's structure and ground state.", "The ground state's two gaps alone don't show whether spin–orbit coupling has inverted the bands.", "Without spin–orbit coupling, the gap in r²SCAN+rVV10 of a compound of Pb, Bi or Po can be far wider than the real one, as it is in PbTe and Bi₂Te₃.", "With spin–orbit coupling a gap in r²SCAN+rVV10 is usually too narrow, unless the bands are inverted, so it needn't be nearer the real one than the gap without."], "caution": "The crystal's structure or ground state is in some doubt; see the notes after the results.", "structure": {"cell": {"a": 8.315, "b": 4.148, "c": 11.948, "beta": 98.57}, "sites": [["Bi", "2e", 0.083, 0.25, 0.356], ["Bi", "2e", 0.232, 0.25, 0.8878], ["Bi", "2e", 0.5999, 0.25, 0.3575], ["P", "2e", 0.18, 0.25, 0.6546], ["Se", "2e", 0.03, 0.25, 0.1307], ["Se", "2e", 0.5267, 0.25, 0.1263], ["Se", "2e", 0.6774, 0.25, 0.6215]], "relaxed_in": "r²SCAN+rVV10", "starting_structure": "a calculated one from the Alexandria database"}, "values": {"mean_charges_e": {"Bi": 1.04, "P": -0.89, "Se": -0.74}, "charges_of_unlike_sites_e": {"Bi1": 1.02, "Bi2": 1.1, "Bi3": 1.0, "Se1": -0.7, "Se2": -0.73, "Se3": -0.8}, "mean_basin_volumes_Å3": {"Bi": 25.2, "P": 26.4, "Se": 33.7}}, "ground_state": {"method": "r²SCAN+rVV10", "program": "our DFT code", "energy_above_hull_meV_per_atom": 69, "magnetic_order": "none"}, "notes_on_the_results": {"notes": ["The remaining notes are on the crystal's structure and ground state.", "The crystal's relaxation moved far from the starting structure."]}, "run_times": {"this_property": ["Our DFT code, r²SCAN+rVV10 single point with Bader charges (14 atoms, 100 k-points): 19 s on 16 vCPUs (AMD EPYC)."]}}